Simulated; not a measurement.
{"formula": "RhPtAg", "space_group": "P4/nmm", "property": "electric field gradients and quadrupole couplings", "method": {"name": "r²SCAN", "program": "dft", "known_error": "These runs use's own PAW data, which differ from the ground state's."}, "notes": ["The gradients are for atoms at rest. Vzz is the tensor's principal value of largest size.", "Spin–orbit coupling is left out, which can move the gradients at and beside Pt. In our tests it moved some heavy elements' by next to nothing, and Bi's in Bi₂Se₃ by over half.", "We haven't compared a gradient at Pt with measurement, so the known error doesn't cover it."], "caution": "Some of these results are doubtful; see the notes after them.", "values": {"sites": {"Rh": {"Vzz_1e21_V_per_m2": -1.91, "asymmetry": 0.0}, "Pt": {"Vzz_1e21_V_per_m2": 3.07, "asymmetry": 0.0, "Vzz_axis": "along c"}, "Ag": {"Vzz_1e21_V_per_m2": -0.58, "asymmetry": 0.0}}}, "structure": {"origin_choice": 2, "cell": {"a": 2.754, "c": 12.114}, "sites": [["Rh", "2c", 0.25, 0.25, 0.0742], ["Pt", "2c", 0.25, 0.25, 0.767], ["Ag", "2c", 0.25, 0.25, 0.4098]], "relaxed_in": "r²SCAN", "starting_structure": "a calculated one from the Alexandria database"}, "ground_state": {"method": "r²SCAN", "program": "dft", "energy_above_hull_meV_per_atom": 33, "magnetic_order": "none"}, "notes_on_the_results": {"notes": ["By Löwdin's projections in the DFT code, Pt's d orbitals hold 9.01 electrons, and dxy + dx²−y² − (dxz + dyz)/2 − dz² is −0.10, with z along the axis of Vzz. These counts move charge from anions to cations, so they compare only between sites with like neighbours, and to about 0.03 electron. A positive imbalance makes Vzz more positive, but uneven p orbitals, which aren't counted, often outweigh it.", "The gradient at Pt is what is left of large parts that cancel.", "At Rh and Ag, a coarser mesh of k-points may change the gradient by up to a quarter, or by 0.04 × 10²¹ V/m² where it is small."]}, "run_times": {"this_property": ["r²SCAN single point with electric field gradients (6 atoms, 4,410 k-points): 1.7 min on 4 vCPUs (Intel Xeon).", "r²SCAN single point with electric field gradients on a coarser k-mesh as a check (6 atoms, 2,048 k-points): 20 s on 4 vCPUs (Intel Xeon).", "r²SCAN single point (6 atoms, 972 k-points): 23 s on 4 vCPUs (AMD EPYC).", "Together these used 9.6 vCPU-minutes."]}}